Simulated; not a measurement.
{"formula": "K3Na2ReO6", "space_group": "C2/m", "property": "refractive index and optical absorption", "method": {"name": "r²SCAN by independent particles, moved to HSE06's gap, without excitons, local fields, phonons or spin–orbit coupling", "program": "dft", "known_error": "In our tests on 54 crystals with direct gaps over 1.2 eV, it missed the refractive index measured below the gap by 3% on average, while Abbe numbers were about a quarter too high, and absorption near the edge was often only half the measured."}, "notes": ["If p, d or f levels of Re form a band edge, spin–orbit coupling mixes them, which can brighten a weak or forbidden transition, though not one that parity forbids.", "The onsets share the error of HSE06's gap. In our tests on 25 oxides of early transition metals to which it gave 2 to 4 eV, HSE06 missed the measured gap, mostly an edge of absorption, by 0.4 eV on average, and was usually too wide.", "Coordinates of k are in the reciprocal axes of the conventional cell.", "The remaining notes are on the crystal's structure and ground state.", "The gap in r²SCAN is typically 20 to 30% too narrow, by our tests."], "caution": "Some of these results are doubtful; see the notes after them.", "values": {"refractive_index_at_long_wavelengths": 1.96, "electronic_permittivity": 3.84, "refractive_index_at_589_nm": 2.04, "refractive_index_at_589_nm_by_polarisation": {"along b": 2.04, "nearly perpendicular to the bc plane": 2.04, "at 4° from c": 2.05}, "birefringence_at_long_wavelengths": 0.012, "birefringence_at_589_nm": 0.014, "abbe_number": 15, "onset_of_direct_absorption_at_1_per_μm_eV": 3.96, "onset_above_band_gap_eV": 0.29, "onset_of_direct_absorption_at_10_per_μm_eV": 4.29, "direct_absorption_at_589_nm_per_μm": 0, "efficiency_of_an_ideal_solar_cell_0.5_μm_thick_by_direct_absorption_percent": 0.1}, "structure": {"cell": {"a": 5.822, "b": 10.031, "c": 6.163, "beta": 108.08}, "sites": [["K", "2a", 0, 0, 0], ["K", "4g", 0, 0.3228, 0], ["Na", "4h", 0, 0.1658, 0.5], ["Re", "2d", 0, 0.5, 0.5], ["O", "4i", 0.2977, 0, 0.6888], ["O", "8j", 0.196, 0.3658, 0.6838]], "relaxed_in": "r²SCAN", "starting_structure": "a calculated one from the Open Quantum Materials Database"}, "ground_state": {"method": "r²SCAN", "program": "dft", "energy_above_hull_meV_per_atom": 9, "magnetic_order": "none"}, "notes_on_the_results": {"notes": ["Every transition is moved up by 0.99 eV, which makes the least direct gap 3.76 eV, as in HSE06. The band gap in HSE06 is 3.68 eV, and without phonons nothing is absorbed between the two.", "The transition across r²SCAN's least direct gap, at the zone-boundary point k = (0.5, 0.5, −0.5), is forbidden or nearly so: its Kane energy 2|p|²/m is under 0.01 eV. No transition at that point up to 3.0 eV higher has a mean Kane energy of 1 eV.", "The polarisations' onsets lie close together: their spread, from where one reaches 1 per μm to where all do, is 0.04 eV.", "Up to 11 eV, the mean ε₂, smoothed by 0.1 eV, has 5 peaks, of which the lowest in energy and the most prominent are 11 at 4.7 eV, 2.9 at 6.3 eV, 4.3 at 9.3 eV and 3.5 at 10.8 eV.", "Spin–orbit coupling, which is left out, narrows the least direct gap by 0.07 eV, and may move the onsets by as much."]}, "run_times": {"this_property": ["HSE06 single point with band energies (12 atoms, 63 k-points, bands at 5 k-points): 19 s on 16 vCPUs (Intel Xeon).", "r²SCAN single point with independent-particle optics (12 atoms, 100 k-points, 90 bands, k·p interpolation between the k-points): 74 s on 4 vCPUs (Intel Xeon).", "r²SCAN single point with independent-particle optics (12 atoms, 100 k-points, 1 k-point for the optics, 25 empty bands): 34 s on 4 vCPUs (Intel Xeon).", "Together these used 12 vCPU-minutes."]}}